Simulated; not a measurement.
{"formula": "TaF5", "space_group": "C2/c", "property": "orbital make-up of the electronic states", "method": {"name": "r²SCAN+rVV10, with Löwdin's projections of the states", "program": "our DFT code", "known_error": "In our tests on 61 crystals, our DFT code and VASP agreed within 0.05 eV on a centre and 1 point on a share nine times in ten, but another choice of orbitals often changes a share by 10 to 60% of itself, and typically moves a centre by 0.1 eV, or by 0.3 for an early metal's d and 0.7 for a metal's p."}, "notes": ["Our DFT code projects the states on free atoms' orbitals, made orthogonal by Löwdin's method, and our own script averages over energy, so counts and shares are approximate.", "A shell's centre is the mean energy of the middle 80% of its filled states, over all its element's atoms, and its marks are the means around their 10% and 90% points. Its count includes its share of the bonds, so a formally empty shell has one too.", "What a shell has below the lowest energy that is counted, as in the 2s bands of N, O and F, is left out, so its count can be short.", "Energies are from the valence-band top, and states are counted down to −12 eV. A shell may have gaps between its marks, so its centre is a mean and needn't be a level. Weight in a distant band can pull a mark far out, and the centre too.", "The shares of the highest filled and the lowest empty state are means over any states that are degenerate with them. Those within 0.3 eV can differ, since a flatter band nearby can outweigh that state.", "The rest of the states lies in shells that aren't named, such as most elements' outer s, or in no orbital, as between the atoms. Most metals' empty p shells aren't projected on, so their neighbours' counts and shares take in part of that weight.", "These states are calculated without spin–orbit coupling, which would split Ta 5d.", "The remaining notes are on the crystal's structure and ground state.", "The gap of a halide in r²SCAN+rVV10 is typically 25 to 35% too narrow, by our tests.", "With spin–orbit coupling a gap in r²SCAN+rVV10 is usually too narrow, so it needn't be nearer the real one than the gap without."], "caution": "The crystal's structure or ground state is in some doubt; see the notes after the results.", "values": {"filled_shells": {"Ta 5d": {"electrons_per_atom": 2.0, "centre_eV": -3.11, "lower_mark_eV": -4.8, "upper_mark_eV": -1.3}, "F 2p": {"electrons_per_atom": 5.5, "centre_eV": -1.74, "lower_mark_eV": -4.0, "upper_mark_eV": -0.4}}, "shares_within_0.3_eV_of_the_valence_band_top_percent": {"F 2p": 100}, "shares_within_0.3_eV_of_the_conduction_band_bottom_percent": {"Ta 5d": 79, "F 2p": 19, "the rest": 2}, "shares_of_the_highest_filled_state_percent": {"F 2p": 100}, "shares_of_the_lowest_empty_state_percent": {"Ta 5d": 80, "F 2p": 19, "the rest": 1}}, "structure": {"cell": {"a": 9.442, "b": 4.904, "c": 7.615, "beta": 114.48}, "sites": [["Ta", "4a", 0, 0, 0], ["F", "4e", 0, 0.1404, 0.25], ["F", "8f", 0.0932, 0.3172, 0.962], ["F", "8f", 0.1956, 0.1541, 0.6389]], "relaxed_in": "r²SCAN+rVV10", "starting_structure": "a calculated one from the Materials Project"}, "ground_state": {"method": "r²SCAN+rVV10", "program": "our DFT code", "energy_above_hull_meV_per_atom": 78, "magnetic_order": "none"}, "notes_on_the_results": {"notes": ["The remaining notes are on the crystal's structure and ground state.", "The crystal's relaxation moved far from the starting structure.", "The crystal lies 78 meV per atom above another structure of this formula, a measured one (COD 1528377) in space group C2/m."]}, "run_times": {"this_property": ["Our DFT code, r²SCAN+rVV10 single point with density of states (12 atoms, 6×6×6 k-mesh, 14×14×14 k-mesh for the density of states): 45 s on 16 vCPUs (Intel Xeon)."]}}